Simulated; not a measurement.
{"formula": "K2LiCrCl6", "space_group": "P-3m1", "property": "refractive index and optical absorption", "method": {"name": "r²SCAN+U+rVV10 by independent particles, moved to HSE06's gap, without excitons, local fields, phonons or spin–orbit coupling", "program": "dft", "known_error": "We have no test on magnets, and in our tests on 54 other crystals with direct gaps over 1.2 eV, it missed the refractive index measured below the gap by 3% on average."}, "notes": ["In a magnet one shift for all transitions is crude, and those within an ion's own shell, which colour many such crystals, are missing.", "The onsets share the error of HSE06's gap. In our tests on 44 magnetic insulators of 3d metals, HSE06 missed the measured gap, mostly an edge of absorption, by 0.7 eV on average, and was usually too wide.", "The remaining notes are on the crystal's structure and ground state.", "In our tests on five chlorides and bromides, the gap in r²SCAN with a U was up to 1.5 eV too narrow.", "r²SCAN+U+rVV10 can choose the wrong magnetic order, or give one to a crystal that really has none."], "caution": "Some of these results are doubtful; see the notes after them.", "values": {"refractive_index_at_long_wavelengths": 1.75, "electronic_permittivity": 3.06, "refractive_index_at_589_nm": 1.79, "birefringence_at_long_wavelengths": 0.005, "birefringence_at_589_nm": 0.005, "abbe_number": 29, "onset_of_direct_absorption_at_1_per_μm_eV": 4.36, "onset_above_band_gap_eV": 0.26, "onset_of_direct_absorption_at_10_per_μm_eV": 4.62, "direct_absorption_at_589_nm_per_μm": 0, "efficiency_of_an_ideal_solar_cell_0.5_μm_thick_by_direct_absorption_percent": 0.0}, "structure": {"cell": {"a": 6.783, "c": 5.923}, "sites": [["K", "2d", "1/3", "2/3", 0.28], ["Li", "1a", 0, 0, 0], ["Cr", "1b", 0, 0, 0.5], ["Cl", "6i", 0.1623, 0.8377, 0.733]], "relaxed_in": "r²SCAN+U+rVV10 (U = 1 eV on Cr)", "starting_structure": "a calculated one, made by putting other elements into a structure from the Materials Project or the Crystallography Open Database and relaxing it with the learned potential PET-OMat"}, "ground_state": {"method": "r²SCAN+U+rVV10", "program": "dft", "energy_above_hull_meV_per_atom": 0, "magnetic_order": "antiferromagnetic"}, "notes_on_the_results": {"notes": ["Every transition is moved up by 1.11 eV, which makes the least direct gap 4.18 eV, as in HSE06. The band gap in HSE06 is 4.10 eV, and without phonons nothing is absorbed between the two.", "The transition across r²SCAN+U+rVV10's least direct gap is forbidden or nearly so: its Kane energy 2|p|²/m is under 0.01 eV. The first transition at that point whose mean Kane energy is 1 eV or more lies 1.78 eV higher.", "Some polarisation reaches 1 per μm at 4.30 eV, and at 4.40 eV all of them do, a spread of 0.10 eV. By axis, it is first reached at 4.35 eV across c and 4.37 eV along c.", "Up to 11 eV, the mean ε₂, smoothed by 0.1 eV, has peaks of 1.8 at 4.8 eV, 3.1 at 6.5 eV and 1.7 at 8.1 eV.", "The order of its spins splits polarisations that the given structure makes alike, so the spread of the onsets is unsure, and the birefringence may owe something to that order."]}, "run_times": {"this_property": ["HSE06 single point with band energies (20 atoms, 16 k-points, bands at 4 k-points, spin-polarised): 1.9 min on 16 vCPUs (Intel Xeon).", "r²SCAN+U+rVV10 single point with independent-particle optics (20 atoms, 144 k-points, 174 bands, k·p interpolation between the k-points, spin-polarised): 3.2 min on 16 vCPUs (Intel Xeon).", "r²SCAN+U+rVV10 single point with independent-particle optics (20 atoms, 144 k-points, 1 k-point for the optics, 49 empty bands, spin-polarised): 2.5 min on 16 vCPUs (Intel Xeon).", "Together these used 2.0 vCPU-hours."]}}